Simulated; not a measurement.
{"formula": "LiSc(CO3)2", "space_group": "R-3", "property": "refractive index and optical absorption", "method": {"name": "r²SCAN by independent particles, moved to HSE06's gap, without excitons, local fields, phonons or spin–orbit coupling", "program": "dft", "known_error": "In our tests on 54 crystals with direct gaps over 1.2 eV, it missed the refractive index measured below the gap by 3% on average, while Abbe numbers were about a quarter too high, and absorption near the edge was often only half the measured."}, "notes": ["Local fields, which are strong in a molecule or a molecular ion, would lower the index most along its bonds, and can halve the birefringence, though they hardly changed a carbonate's.", "Coordinates of k are in the reciprocal axes of the conventional cell.", "The remaining notes are on the crystal's structure and ground state.", "The gap in r²SCAN is typically 20 to 30% too narrow, by our tests."], "values": {"refractive_index_at_long_wavelengths": 1.72, "electronic_permittivity": 2.96, "refractive_index_at_589_nm": 1.74, "refractive_index_at_589_nm_by_polarisation": {"across c": 1.81, "along c": 1.6}, "birefringence_at_long_wavelengths": 0.199, "birefringence_at_589_nm": 0.209, "abbe_number": 53, "onset_of_direct_absorption_at_1_per_μm_eV": 6.21, "onset_above_band_gap_eV": 0.22, "onset_of_direct_absorption_at_10_per_μm_eV": 6.83, "direct_absorption_at_589_nm_per_μm": 0, "efficiency_of_an_ideal_solar_cell_0.5_μm_thick_by_direct_absorption_percent": 0.0}, "structure": {"cell": {"a": 4.72, "c": 15.273}, "sites": [["Li", "3a", 0, 0, 0], ["Sc", "3b", 0, 0, 0.5], ["C", "6c", 0, 0, 0.2483], ["O", "18f", 0.0082, 0.2761, 0.2481]], "relaxed_in": "r²SCAN", "starting_structure": "a calculated one, made by putting other elements into a structure from the Materials Project or the Crystallography Open Database and relaxing it with the learned potential PET-OMat"}, "ground_state": {"method": "r²SCAN", "program": "dft", "energy_above_hull_meV_per_atom": 0, "magnetic_order": "none"}, "notes_on_the_results": {"notes": ["Every transition is moved up by 1.53 eV, which makes the least direct gap 6.18 eV, as in HSE06. The band gap in HSE06 is 6.00 eV, and without phonons nothing is absorbed between the two.", "The transition across r²SCAN's least direct gap, at the zone-boundary point k = (0.5, 0, 0.5), is weak: its Kane energy 2|p|²/m is 0.05 eV, as a mean over polarisations. The first transition at that point whose mean Kane energy is 1 eV or more lies 2.80 eV higher.", "The polarisations' onsets lie close together: their spread, from where one reaches 1 per μm to where all do, is 0.05 eV.", "Up to 13 eV, the mean ε₂, smoothed by 0.1 eV, has peaks of 3.6 at 8.1 eV, 3.8 at 9.0 eV and 4.8 at 9.7 eV.", "The onsets share the error of HSE06's gap. In our tests on crystals other than halides to which it gave 4 to 6 eV, HSE06 missed 14 measured band gaps by 0.4 eV on average, nearly always too narrow, and 28 edges of absorption by as much, either way.", "The remaining notes are on the crystal's structure and ground state.", "The crystal's relaxation began in space group P-1 with 10 atoms in the primitive cell, and ended within 0.03 Å of the higher symmetry of space group R-3."]}, "run_times": {"this_property": ["HSE06 single point (10 atoms, 4×4×4 k-mesh): 8 s on 16 vCPUs (Intel Xeon).", "r²SCAN single point with independent-particle optics (10 atoms, 196 k-points, 59 bands, k·p interpolation between the k-points): 34 s on 4 vCPUs (Intel Xeon).", "r²SCAN single point with independent-particle optics (10 atoms, 196 k-points, 1 k-point for the optics, 22 empty bands): 11 s on 4 vCPUs (Intel Xeon).", "Together these used 5.1 vCPU-minutes."]}}